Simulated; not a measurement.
{"formula": "LuCo2Ge2", "space_group": "I4/mmm", "property": "surface energy and work function", "of": {"face": "(1 0 3)", "termination": "Co, with Ge at 0.32 Å beneath it as cut"}, "method": {"name": "r²SCAN on a slab", "program": "dft", "known_error": "In our r²SCAN tests on four faces of Fe and Ni, work functions were 0.25 to 1.0 eV too low, and Fe's mean surface energy matched measurement; other magnets' are untested."}, "notes": ["The surface stress is rough: in our test on one face of a metal, it went from 0.8 to 1.9 N/m with the mesh and the thickness.", "The moments are sizes, for each element's outermost atoms, however deep those lie. Each is within a sphere whose radius is about 0.4 of its atom's shortest bond, so a change in that bond at the face changes the value by that alone.", "The slab is bare and stoichiometric. A learned potential (PET-OMat) chose its cut and starting positions, from which r²SCAN relaxed it. A reconstruction may have been missed, and no other thickness was tried."], "caution": "Some of these results are doubtful; see the notes after them.", "values": {"surface_energy_J_per_m2": 1.28, "work_function_eV": 4.38, "tensile_surface_stress_averaged_over_directions_N_per_m": 0.3, "outer_atoms_move_out_from_slab_middle_A": {"Co": -0.41}, "moment_within_spheres_of_topmost_atoms_μB": {"Co": 1.7}, "their_moment_within_spheres_in_the_crystal_μB": {"Co": 0.72}}, "structure": {"cell": {"a": 3.892, "c": 9.997}, "sites": [["Lu", "2a", 0, 0, 0], ["Co", "4d", 0, 0.5, 0.25], ["Ge", "4e", 0, 0, 0.3745]], "relaxed_in": "r²SCAN", "starting_structure": "a calculated one from the Materials Project", "slab": {"atoms": 50, "thickness_A": 12.7, "surface_cell": {"a": 3.89, "b": 15.37, "gamma": 90.0}}}, "ground_state": {"method": "r²SCAN", "program": "dft", "energy_above_hull_meV_per_atom": 0, "magnetic_order": "antiferromagnetic"}, "notes_on_the_results": {"notes": ["The slab was started in the crystal's magnetic order, and no other was tried, but the spins of some Co atoms near a face turned over.", "The cut breaks 20.1 Lu–Co (3.17 Å), 13.4 Lu–Ge (3.02 Å), 6.7 Co–Co (2.75 Å), 6.7 Co–Ge (2.31 Å) and 3.3 Ge–Ge (2.51 Å) bonds per nm², for the two new faces together.", "The remaining notes are on the crystal's structure and ground state.", "DFT often gives a metal weak moments that the real one lacks, so this one's may not be real."]}, "run_times": {"this_property": ["The learned potential PET-OMat, first guess at the structure, which DFT may not use (10 atoms): 8 s on 4 vCPUs (Intel Xeon).", "The learned potential PET-OMat, screening and relaxations of candidate slabs, 3 runs (at most 96 atoms): from 45 s (1 face) to 3.6 min (13 faces) on 16 vCPUs (AMD EPYC), summing to 5.2 min.", "r²SCAN relaxation in a fixed cell, 5 runs (spin-polarised, cell with vacuum): from 92 s (20 atoms, 100 k-points, 4 steps) to 9.8 min (30 atoms, 40 k-points, 9 steps) on 16 vCPUs, summing to 21 min.", "r²SCAN single point, 9 runs (spin-polarised): from 29 s (10 atoms, 1,372 k-points) to 12 min (30 atoms, 84 k-points, cell with vacuum) on 16 vCPUs, summing to 28 min.", "Together these used 14 vCPU-hours.", "These runs were for 5 cuts of its faces together."]}}